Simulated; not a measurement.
{"formula": "Ni2Te3O8", "space_group": "C2/c", "property": "lattice thermal conductivity", "of": {"temperature_K": 300}, "method": {"name": "the phonons' Boltzmann equation with three-phonon, four-phonon and isotope scattering but none by spins, and wave-like tunnelling between branches, on forces from r²SCAN+U", "program": "The DFT code, phono3py 4.13 and FourPhonon 1.3, with our own scripts for the force constants", "known_error": "In our test of r²SCAN near 300 K on 44 crystals that are bonded in three dimensions, it lay typically 13% above single crystals' measured values and 50% above polycrystals', and one in ten was off by a factor of 2. None of those was a metal or a magnet, or held hydrogen."}, "notes": ["The crystal is taken as perfectly ordered, and any mixing of its elements on one kind of site, as in a solid solution, would usually lower the conductivity, and greatly if their masses differ widely.", "The conductivity is a mean over directions, for the perfect lattice as it is at 0 K, whether or not that survives to this temperature.", "The force constants were fitted to the forces in 36 randomly displaced supercells, with Born charges found by perturbation theory with PBEsol+U, on the crystal as relaxed in that, with a U of 6.2 eV on Ni.", "The forces are those of the antiferromagnetic state that was calculated, at 0 K. Heat that the spins carry is left out, and so is their scattering of phonons. That scattering would lower the lattice's part, above all where the spins are disordered. In our test at 300 K, MnF₂, MnO and MnTe, and NiO and Fe₂O₃ with a U, came out at 0.7 to 1.4 times their measured conductivities, but Cr₂O₃ at 3.4 times.", "The strongest bonds set the cubic forces' share, which says little of a loosely held atom.", "The carriers' medians are weighted by the heat that each mode carries, and that of the free path needn't be the product of the other two. These medians follow whichever modes still carry the heat, so more scattering can raise them.", "Branches are counted from the lowest at each wavevector.", "The phonons' mesh has 270 wavevectors, and a listed mode's share of the heat is that of all its equivalent wavevectors together. The modes nearest Γ also stand for the longer waves that the mesh misses, so their shares, and those of the lowest frequencies, depend on the mesh.", "Tunnelling between branches is in the conductivity, and is left out of the shares of the heat and of the medians.", "The grains' walls are taken to scatter every phonon. The values by axis within one grain have the bulk crystal's tunnelling.", "An element's sites are numbered in the order in which the structure lists them.", "The heat capacity and the diffusivity too are the vibrations' alone.", "Wavevectors q are in the reciprocal axes of the conventional cell.", "The values leave out spin–orbit coupling.", "The remaining notes are on the crystal's structure and ground state.", "In our tests on oxides of divalent Mn or Ni, the gap in r²SCAN with a U was mostly too narrow, by up to 1.8 eV.", "r²SCAN+U can choose the wrong magnetic order, or give one to a crystal that really has none."], "values": {"conductivity_W_per_m_K": 3.7, "conductivity_by_axis_W_per_m_K": {"a": 3.6, "b": 3.5, "c": 4.1}, "principal_conductivities_W_per_m_K": [3.3, 3.5, 4.3], "isotopically_pure_conductivity_W_per_m_K": 3.7, "conductivity_in_100_nm_grains_W_per_m_K": 2.6, "conductivity_by_axis_within_one_100_nm_grain_W_per_m_K": {"a": 2.6, "b": 2.3, "c": 2.9}, "frequency_below_which_heat_is_carried_in_100_nm_grains_cm-1": {"50%": 54, "90%": 192}, "percent_of_heat_by_the_lowest_three_branches_in_100_nm_grains": 59, "lattice_thermal_diffusivity_mm2_per_s": 1.6, "isochoric_heat_capacity_MJ_per_m3_K": 2.27, "heat_carriers": {"median_free_path_nm": 37, "median_speed_km_per_s": 2.3, "median_lifetime_ps": 15, "percent_of_heat_capacity_that_carries_half_the_heat": 0.73}, "frequency_below_which_heat_is_carried_cm-1": {"50%": 45, "90%": 143}, "percent_of_heat_by_frequency_cm-1": {"0 to 25": 13, "25 to 50": 45, "50 to 75": 22, "75 to 100": 6, "100 to 125": 3, "125 to 150": 2, "150 to 175": 2, "175 to 200": 2, "200 to 225": 1, "225 to 250": 1, "over 250": 5}, "percent_of_heat_by_branch": {"1": 25, "2": 25, "3": 20, "4": 5, "5": 7, "6": 2, "7 to 78": 16}, "modes_that_carry_the_most_heat": [{"branch": 2, "at": "q = (0, 1/9, 1/5)", "equivalent_wavevectors": 4, "frequency_cm-1": 27, "speed_km_per_s": 2.8, "lifetime_ps": 51, "percent_of_heat": 2.9}, {"branch": 3, "at": "q = (0, 0, 1/5)", "equivalent_wavevectors": 2, "frequency_cm-1": 27, "speed_km_per_s": 4.5, "lifetime_ps": 42, "percent_of_heat": 2.8}, {"branch": 3, "at": "q = (0, 1/9, 0)", "equivalent_wavevectors": 2, "frequency_cm-1": 32, "speed_km_per_s": 4.2, "lifetime_ps": 36, "percent_of_heat": 2.8}, {"branch": 1, "at": "q = (0, 1/9, 1/5)", "equivalent_wavevectors": 4, "frequency_cm-1": 22, "speed_km_per_s": 2.6, "lifetime_ps": 54, "percent_of_heat": 2.6}, {"branch": 1, "at": "q = (0, 1/9, 0)", "equivalent_wavevectors": 2, "frequency_cm-1": 14, "speed_km_per_s": 2.1, "lifetime_ps": 120, "percent_of_heat": 2.4}, {"branch": 2, "at": "q = (0, 0, 1/5)", "equivalent_wavevectors": 2, "frequency_cm-1": 17, "speed_km_per_s": 2.9, "lifetime_ps": 85, "percent_of_heat": 2.3}, {"branch": 2, "at": "q = (1/3, 1/9, 0)", "equivalent_wavevectors": 4, "frequency_cm-1": 31, "speed_km_per_s": 2.6, "lifetime_ps": 32, "percent_of_heat": 1.9}, {"branch": 3, "at": "q = (0, 1/9, 1/5)", "equivalent_wavevectors": 4, "frequency_cm-1": 38, "speed_km_per_s": 3.8, "lifetime_ps": 17, "percent_of_heat": 1.8}], "heat_capacity_weighted_anharmonic_linewidth_percent_of_frequency": 2.2, "cubic_forces_at_classical_thermal_displacements_percent_of_harmonic": 15, "four_phonon_percent_of_heat_carrying_phonons_scattering": 6, "tunnelling_percent_of_conductivity": 10}, "structure": {"cell": {"a": 12.466, "b": 5.219, "c": 11.499, "beta": 98.56}, "sites": [["Ni", "8f", 0.2351, 0.1796, 0.3559], ["Te", "4e", 0, 0.8221, 0.25], ["Te", "8f", 0.1353, 0.1835, 0.0572], ["O", "8f", 0.0815, 0.0515, 0.3539], ["O", "8f", 0.113, 0.1468, 0.6322], ["O", "8f", 0.2014, 0.3447, 0.1966], ["O", "8f", 0.2343, 0.4911, 0.974]], "relaxed_in": "r²SCAN+U (U = 2.4 eV on Ni)", "starting_structure": "a calculated one from the Materials Project"}, "ground_state": {"method": "r²SCAN+U", "program": "dft", "energy_above_hull_meV_per_atom": 0, "magnetic_order": "antiferromagnetic"}, "notes_on_the_results": {"notes": ["The direction of the lowest principal value lies 22° from the normal to b and c.", "The conductivity would be 6% higher without four-phonon scattering, and unchanged in the relaxation-time approximation.", "Our own correction for the longest sound waves, which phono3py's mesh samples poorly, gives 14% of the conductivity.", "Tunnelling isn't calculated again for the mean values without four-phonon scattering, with one isotope of each element and in grains, but is held at 0.37 W/(m K).", "By the fitted force constants, the lowest optical mode at Γ is 67 cm⁻¹, moving the atoms mostly along b, with 68% of its kinetic energy on Te (35% on Te1 and 33% on Te2), 17% on O and 15% on Ni; and the lowest mode of the waves that double the cell, at q = (0, 0, 1/2), is 34 cm⁻¹, moving the atoms mostly along b, with 62% of its kinetic energy on Te (40% on Te2 and 23% on Te1), 20% on O and 18% on Ni. Under 40 cm⁻¹ the fit can be off by tens of cm⁻¹, and can hide a weak instability.", "A separate calculation of its harmonic spectrum, by frozen waves, found no imaginary mode at its own wavevectors."]}, "run_times": {"this_property": ["Drawing of randomly displaced supercells: 5 s on 4 vCPUs (AMD EPYC).", "r²SCAN+U single point, 25 runs (spin-polarised): from 49 s (208 atoms, 1 k-point) to 17 min (260 atoms, 4 k-points) on 16 vCPUs, summing to 87 min.", "r²SCAN+U single point, 6 runs (156 atoms, 1 k-point, spin-polarised): 95 s to 11 min each on 4 vCPUs, summing to 23 min.", "r²SCAN+U single point, 9 runs (spin-polarised): from 5 s (208 atoms, 1 k-point) to 9 s (260 atoms, 2 k-points) on one H100 GPU, summing to 52 s.", "PBEsol+U single point, 2 runs (52 atoms, spin-polarised): 29 s (12 k-points) and 1.8 min (60 k-points) on 4 vCPUs.", "PBEsol+U relaxation (52 atoms, 12 k-points, spin-polarised, 8 steps): 69 s on 4 vCPUs (AMD EPYC 9R45).", "PBEsol+U single point with band energies, 2 runs (52 atoms, 60 k-points, spin-polarised): 65 s (bands at 39 k-points) and 2.9 min (bands at 62 k-points) on 16 vCPUs.", "PBEsol+U single point with band energies (52 atoms, 60 k-points, bands at 11 k-points, spin-polarised): 4 s on one H100 GPU.", "PBEsol+U DFPT permittivity and Born charges with their ground state (52 atoms, 12 k-points, 144-point k-mesh for the field's response in a reduced basis, spin-polarised): 20 min on one H100 GPU.", "phono3py and FourPhonon, phonon Boltzmann transport with three-phonon scattering and randomly sampled four-phonon processes, after a fit of force constants to given forces (26 atoms, 270 three-phonon q-points): 7.8 min on 16 vCPUs (AMD EPYC).", "Together these used 28 vCPU-hours and 21 min of an H100."]}}